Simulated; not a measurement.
{"fragment": "MoO2N", "formula": "MoNO2", "face": "β-Mo₂N(001)", "about": "Part of a network of reactions for the thermal atomic layer deposition of Mo2N on itself. The slab was cut from the crystal at rev-vdW-DF2's lattice (a = 4.244, c = 7.987 Å), and is 10.3 Å thick, with its lowest 67% of atoms held and Mo and N outermost. In rev-vdW-DF2 it had the lowest surface energy of 12 endings with the film's own formula, of 8 low-index faces that aren't polar, each in its smallest cell. In rev-vdW-DF2's tests of this slab with Cl, CO and an adatom, a finer k-mesh than the energies' moved an energy of adsorption by up to 0.03 eV (1.3%), a wider cell (where the site was the same) by 0.01 eV (0.4%), and more held layers by 0.01 eV (0.6%), where the percentages are of those energies' mean size. In rev-vdW-DF2 3.5% of the bulk crystal's phonon modes are imaginary, down to 125i cm⁻¹, so it may distort, though this slab didn't. By that functional's static energies this ending would take up more N wherever the film is stable, so a lone fragment here binds to a face that would probably be partly covered. Vibrations are taken on a rigid slab, so by the reduced mass the stretch of a bond to one of its N, other than H's, can be a quarter or more too low. The film is taken to be this form of the crystal, though it may grow in another, or be amorphous.", "method": "Plane-wave PAW DFT. rev-vdW-DF2 made the structures and vibrations, from starts that learned potentials proposed, and r²SCAN+rVV10, optB88-vdW and RPBE are single points on those structures. optB88-vdW is close kin to rev-vdW-DF2, so their agreement shows little, and RPBE has no dispersion, so it binds large fragments too weakly. A star marks what is adsorbed. Each fragment is alone in its cell on a clean face, where a film that grows is crowded and rough. Energies are electronic, with no zero-point energy unless they say so. The slab is Mo72N36, with its lowest 72 atoms held, in a cell of 1.08 nm² by 27.5 Å, with a dipole correction. Its k-mesh is 2×2 shifted for structures and 3×3 shifted for energies, which are extrapolated from a Gaussian smearing of 0.2 eV. Each energy had a search for lower electronic states. rev-vdW-DF2's also tested for a magnet, and the other methods have spin only where it found one. Free molecules and solids were relaxed in rev-vdW-DF2 too, in cells and meshes of their own, and each method has one cutoff for them and the slab. Atoms count as bonded within 1.22 times the sum of their covalent radii plus 0.1 Å, and hollows of different stacking aren't told apart. Wavenumbers are with the slab held still, so by the reduced mass the stretch of a bond to one of its atoms is too low, by up to about half where that atom is much the lighter.", "search": "The learned potential PET-MAD relaxed 112 starts, which were made by docking it at random sites. It then tried 64 changes to the lowest. Another learned potential relaxed 144 more starts. DFT relaxed 3 of the proposed structures.", "known_errors": ["Against 9 binding energies of H, O and small molecules on Ru, Rh and Ir, derived from measurements, the mean absolute error was 0.33 eV (29% of the mean size) in rev-vdW-DF2, 0.49 (43%) in r²SCAN+rVV10, 0.33 (29%) in optB88-vdW and 0.29 (25%) in RPBE. In rev-vdW-DF2, all of them were too strong. RPBE's error is mostly that of NH₃ and two alkanes, which it binds too weakly or not at all. In rev-vdW-DF2, 7 differences between them of over 0.2 eV (0.61 on average) were 25% off, and 100% had the right sign. So rev-vdW-DF2 missed our pass mark (0.2 eV and 25%, with differences under 50% off and 85% right in sign). Trends between faces are barely tested. No measured case had a halogen, a precursor or a large ligand, or was on Mo or a compound.", "In all 26 whole reactions that were checked against tabulated enthalpies (of metal halides, carbonyls and RuO₄), all four methods put the way from the gaseous precursor to the film too far uphill, by a mean 1.6 to 1.9 eV a molecule (47% to 57% of the mean size). Their spread doesn't show this error, and how it's shared among the steps is unknown.", "A random 75 early fragments were searched again, about three times as hard and from another seed. In rev-vdW-DF2 that found a state over 0.1 eV lower (3% of a mean formation energy) in 6 of them, by at most 0.8 eV. The larger ones among them had had about 50 to 65 starts on PET-MAD, where later ones have 112."], "first_starts_that_became_something_else_on_PET-MAD": {"MoO2* + N*": 1}, "formation_energy_eV": {"reaction": "Mo(solid) + NH3(g) + 2 H2O(g) → MoO2N* + 3.5 H2(g)", "rev-vdW-DF2": -2.01, "r²SCAN+rVV10": -2.04, "optB88-vdW": -2.33, "RPBE": -0.97, "range": "1.36 eV, 74% of their mean size (0.32 eV without RPBE)", "signs": "agree"}, "in_rev-vdW-DF2": {"bonded": "Mo to 4 Mo; N to 2 Mo; O to 1 Mo (×2)", "bonds_to_the_slab_Å": {"Mo1–Mo(s)": [2.63, 2.69, 3.15, 3.2], "N2–Mo(s)": [2.09, 2.12], "O3–Mo(s)": [2.02], "O4–Mo(s)": [2.03]}, "own_bonds_Å": {"Mo1–N2": 1.83, "Mo1–O3": 1.86, "Mo1–O4": 1.85}, "bader_charge_e": -1.57, "bader_charges_e": {"Mo1": 1.64, "N2": -1.21, "O3": -0.99, "O4": -1.0}, "work_function_eV": {"clean": 4.15, "with_it": 4.45}, "d_band_centre_of_the_bonded_atoms_when_clean_eV": -0.3, "largest_move_of_a_slab_atom_Å": 0.25, "wavenumbers_cm-1": "117 120 158 208 264 347 386 394 432 670 689 768", "poses_and_their_eV_above_it_on_the_structures_mesh": [["Mo to 4 Mo; N to 2 Mo; O to 1 Mo (×2)", 0.0], ["Mo to 4 Mo; N to 1 Mo; O to 1 Mo (×2)", 0.25], ["Mo to 4 Mo; N to 2 Mo; O to 1 Mo", 0.35]], "structure_Å": "Mo1 0.00 0.00 1.77; N2 1.79 0.00 1.37; O3 -1.01 -1.56 1.77; O4 -0.98 1.58 1.85; Mo(s) -0.93 -1.52 -0.24; Mo(s) 2.09 1.36 -0.23; Mo(s) -0.86 1.55 -0.17; Mo(s) 2.05 -1.38 -0.19"}, "run_times": ["a search for a fragment's poses with the learned potential PET-MAD (112 atoms): 1,102 s on 16 vCPUs (AMD EPYC).", "relaxations with a learned potential, and not DFT (112 atoms): 13 s on one shared H100.", "rev-vdW-DF2 relaxation of a slab, 4 runs (108 to 112 atoms): 56 to 196 s each on 16 vCPUs (AMD EPYC).", "rev-vdW-DF2 single point on a slab, with a search for lower electronic states, 3 runs (108 to 112 atoms): 31 to 1,487 s each on 16 vCPUs (AMD EPYC, Intel Xeon).", "r²SCAN+rVV10 single point on a slab, with a search for lower electronic states, 2 runs (108 to 112 atoms): 227 to 234 s each on 16 vCPUs (AMD EPYC).", "optB88-vdW single point on a slab, with a search for lower electronic states, 2 runs (108 to 112 atoms): 68 to 95 s each on 16 vCPUs (AMD EPYC, Intel Xeon).", "RPBE single point on a slab, with a search for lower electronic states, 2 runs (108 to 112 atoms): 120 to 122 s each on 16 vCPUs (Intel Xeon).", "rev-vdW-DF2 force constants of an adsorbate by finite differences in the DFT code (112 atoms): 731 s on 16 vCPUs (Intel Xeon)."]}